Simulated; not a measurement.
{"formula": "V2O5", "space_group": "Cmcm", "property": "effective masses", "method": {"name": "r²SCAN+rVV10 without spin–orbit coupling or phonons, as the bare bands' conductivity masses, averaged over each edge's carriers at 300 K", "program": "The DFT code and BoltzTraP2 26.3.1"}, "notes": ["The layers lie in the ac plane.", "A carrier's mass is the harmonic mean over directions.", "The distance to the next band is the least at one k-point, among the states within 0.1 eV of the edge.", "Coordinates of k are in the reciprocal axes of the conventional cell.", "The remaining notes are on the crystal's structure and ground state.", "In our tests on thirteen oxides of pentavalent V, the gap in r²SCAN was from 13% narrower than the measured one to 30% wider, and more often wider."], "caution": "Some of these results are doubtful; see the notes after them.", "structure": {"cell": {"a": 3.529, "b": 9.737, "c": 11.371}, "sites": [["V", "8f", 0, 0.2031, 0.1047], ["O", "4c", 0, 0.2706, 0.25], ["O", "8f", 0, 0.0433, 0.1197], ["O", "8f", 0, 0.2506, 0.5682]], "relaxed_in": "r²SCAN+rVV10", "starting_structure": "a calculated one from the Alexandria database"}, "values": {"electron_mass_mₑ": 3.6, "electron_masses_by_direction_mₑ": {"along a": 2.0, "along c": 3.3, "along b": 39}, "electron_mass_within_layers_mₑ": 2.5, "electron_density_of_states_mass_mₑ": 4.8, "effective_density_of_conduction_states_at_300_K_per_cm3": 2.6e+20, "conduction_bottom_at": "zone-boundary point k = (0, 1, 0)", "distance_to_the_next_conduction_band_eV": 0.0, "hole_mass_mₑ": 5.2, "hole_masses_by_direction_mₑ": {"along c": 3.1, "along a": 4.7, "along b": 28}, "hole_mass_within_layers_mₑ": 3.7, "hole_density_of_states_mass_mₑ": 17, "effective_density_of_valence_states_at_300_K_per_cm3": 1.7e+21, "valence_top_at": "near k = (0.33, 1, 0.33)", "distance_to_the_next_valence_band_eV": 0.0}, "ground_state": {"method": "r²SCAN+rVV10", "program": "dft", "energy_above_hull_meV_per_atom": 58, "magnetic_order": "none"}, "notes_on_the_results": {"notes": ["The interpolation failed our checks on a uniform k-mesh of 288 points, so these masses are from one of 768, with any finer points near the band edges.", "The remaining notes are on the crystal's structure and ground state.", "The crystal lies 58 meV per atom above another structure of this formula, one from our own calculations in space group P4/n.", "Another structure of this formula, a measured one (COD 2020756) in space group Pmmn, lies 44 meV per atom below the crystal."], "on_the_method": {"known_error": "We have no test on bands as narrow as its electrons' and holes', whose masses depend strongly on the functional, and whose real carriers often hop as small polarons."}}, "run_times": {"this_property": ["r²SCAN+rVV10 single point with band energies, 12 runs (14 atoms, 48 k-points): from 6 s (bands at 60 k-points) to 19 s (bands at 750 k-points) on 16 vCPUs (AMD EPYC), summing to 2.3 min.", "r²SCAN+rVV10 single point with band energies, 2 runs (14 atoms, 48 k-points): 7 s (bands at 2 k-points) and 8 s (bands at 1 k-point) on 4 vCPUs (AMD EPYC).", "BoltzTraP2, band interpolation and Boltzmann transport (14 atoms, 8 bands, 649 irreducible k-points): 31 s on 4 vCPUs (Intel Xeon).", "BoltzTraP2, band interpolation and Boltzmann transport (14 atoms, 8 bands, 2,321 irreducible k-points): 3.5 min on 32 vCPUs (AMD EPYC).", "Together these used 2.5 vCPU-hours."]}}